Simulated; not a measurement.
{"formula": "C6H8O3", "space_group": "P2_1/c", "property": "orbital make-up of the electronic states", "method": {"name": "r²SCAN+rVV10, with Löwdin's projections of the states", "program": "our DFT code", "known_error": "In our tests on 61 crystals, our DFT code and VASP agreed within 0.05 eV on a centre and 1 point on a share nine times in ten, but another choice of orbitals often changes a share by 10 to 60% of itself, and typically moves a centre by 0.1 eV, or by 0.3 for an early metal's d and 0.7 for a metal's p."}, "notes": ["Our DFT code projects the states on free atoms' orbitals, made orthogonal by Löwdin's method, and our own script averages over energy, so counts and shares are approximate.", "A shell's centre is the mean energy of the middle 80% of its filled states, over all its element's atoms, and its marks are the means around their 10% and 90% points. Its count includes its share of the bonds, so a formally empty shell has one too.", "What a shell has below the lowest energy that is counted, as in the 2s bands of N, O and F, is left out, so its count can be short.", "Energies are from the valence-band top, and states are counted down to −12 eV. A shell may have gaps between its marks, so its centre is a mean and needn't be a level. Weight in a distant band can pull a mark far out, and the centre too.", "The shares of the highest filled and the lowest empty state are means over any states that are degenerate with them. Those within 0.3 eV can differ, since a flatter band nearby can outweigh that state.", "The rest of the states lies in shells that aren't named, such as most elements' outer s, or in no orbital, as between the atoms.", "The remaining notes are on the crystal's structure and ground state.", "In a crystal of molecules, the gap in r²SCAN+rVV10 was typically 35 to 45% narrower than by G₀W₀ in our tests."], "values": {"filled_shells": {"C 2p": {"electrons_per_atom": 2.6, "centre_eV": -4.48, "lower_mark_eV": -7.9, "upper_mark_eV": -1.8}, "H 1s": {"electrons_per_atom": 0.6, "centre_eV": -4.74, "lower_mark_eV": -9.1, "upper_mark_eV": -2.0}, "O 2p": {"electrons_per_atom": 4.6, "centre_eV": -3.56, "lower_mark_eV": -7.6, "upper_mark_eV": -0.4}}, "shares_within_0.3_eV_of_the_valence_band_top_percent": {"O 2p": 68, "C 2p": 27, "H 1s": 2, "the rest": 3}, "shares_within_0.3_eV_of_the_conduction_band_bottom_percent": {"C 2p": 56, "O 2p": 23, "H 1s": 16, "the rest": 5}, "shares_of_the_highest_filled_state_percent": {"O 2p": 67, "C 2p": 29, "H 1s": 1, "the rest": 2}, "shares_of_the_lowest_empty_state_percent": {"C 2p": 58, "O 2p": 20, "H 1s": 17, "the rest": 5}}, "structure": {"cell": {"a": 7.799, "b": 7.755, "c": 9.845, "beta": 111.57}, "sites": [["C", "4e", 0.0541, 0.1994, 0.1034], ["C", "4e", 0.1149, 0.7319, 0.3617], ["C", "4e", 0.1997, 0.5705, 0.3214], ["C", "4e", 0.2734, 0.6844, 0.9869], ["C", "4e", 0.3996, 0.6162, 0.362], ["C", "4e", 0.4418, 0.7175, 0.9464], ["H", "4e", 0.0724, 0.6828, 0.7664], ["H", "4e", 0.1374, 0.5341, 0.2065], ["H", "4e", 0.1932, 0.0418, 0.8875], ["H", "4e", 0.2481, 0.5483, 0.9996], ["H", "4e", 0.2897, 0.0895, 0.1769], ["H", "4e", 0.2899, 0.7508, 0.0888], ["H", "4e", 0.425, 0.2221, 0.4633], ["H", "4e", 0.4545, 0.6196, 0.8699], ["O", "4e", 0.0774, 0.2549, 0.9957], ["O", "4e", 0.1796, 0.1045, 0.2045], ["O", "4e", 0.4908, 0.0289, 0.171]], "relaxed_in": "r²SCAN+rVV10", "starting_structure": "a measured one from the Crystallography Open Database"}, "ground_state": {"method": "r²SCAN+rVV10", "program": "our DFT code", "energy_above_hull_meV_per_atom": 150, "magnetic_order": "none"}, "notes_on_the_results": {"notes": ["The remaining notes are on the crystal's structure and ground state.", "Its volume ends 6% smaller than in the measured structure from which it began. The calculation leaves out thermal and zero-point expansion."]}, "run_times": {"this_property": ["Our DFT code, r²SCAN+rVV10 single point with density of states (68 atoms, 48 k-points, 336-point k-mesh for the density of states): 2.1 min on 16 vCPUs (Intel Xeon)."]}}